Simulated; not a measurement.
{"material": "amorphous Hf₅₆Ta₄₄ oxide", "family": "amorphous high-κ oxides", "design": {"base": "Hf", "second": "Ta", "second_percent": 44, "third": null, "third_percent": 0, "fourth": null, "fourth_percent": 0, "nitrogen": 0}, "nominal_atomic_percent": {"Hf": 17.39, "O": 68.94, "Ta": 13.66}, "method": "One cell of this glass, which learned potentials quenched from the melt and DFT then relaxed. One cell's values scatter about the glass's. Springs kept the hot anions from pairing. So fast a quench leaves more disorder than a real glass has, and the composition may really crystallise or unmix. VASP then calculated the cells in r²SCAN+rVV10 at one k-point, without spin. A cell counts as relaxed if no force is over 0.15 eV/Å. A learned potential proposes how the ions follow a strain or a field, and directions in which it slides are pinned. That can leave one cell's modulus a fifth too high. The moduli are Voigt's averages, an upper bound. Neighbours are counted within 1.32 times the cation's usual distance to its three nearest anions, and their means are over the cations. The mean bond length averages each kind of bond's median. The formation energy is from the elements' crystals and molecules, whose runs had their own cutoff and k-meshes, with no correction. The electrons' responses are plain r²SCAN's. The spectrum is of independent electrons on a finer mesh, with the empty bands raised by HSE06's shift. Tauc's line is fitted where α is 30,000 to 200,000 per cm, and no gap is given where it ends well below the cells' lowest transitions. The index is at 633 nm, from ε∞ in a finite field, with that spectrum's dispersion.", "check_against_measurements": {"summary": "Against measurements on dense films and bulk glasses of oxides and oxynitrides, this method's mean error, and its root-mean-square error in a change, were: density 1% low and 5% (45 cases); Young's modulus 18% low and 21% (29 cases); index 1% high and 3% (34 cases); dielectric constant κ 3% low and 37% (76 cases); Tauc gap 13% low and 23% (31 cases, and 1 with no value). Over amorphous materials of all sorts, they were 1% high and 2% for 50 bond lengths, and 1% high and 13% for 53 coordination numbers. No formation energy or thermal conductivity was compared.", "properties": {"density": {"bar": "met", "least_change_taken_as_resolved": "12%"}, "Young's modulus": {"bar": "missed, with an error in a change of 21% (23% among films), against a bar of 11% and 64% for predicting no change", "least_change_taken_as_resolved": "26%"}, "refractive index": {"bar": "missed, with an error in a change of 4.1% among films, against a bar of 3.5% and 19% for predicting no change", "least_change_taken_as_resolved": "7%"}, "dielectric constant κ": {"bar": "missed, with an error in a change of 37% (45% among films), against a bar of 15% and 90% for predicting no change", "least_change_taken_as_resolved": "57%"}, "Tauc gap": {"bar": "missed, with an error in a change of 23%, against a bar of 9% and 39% for predicting no change", "least_change_taken_as_resolved": "26%"}, "mean bond length": {"bar": "missed, with an error in a change of 2.7% among films, against a bar of 2% and 22% for predicting no change", "least_change_taken_as_resolved": "4%"}, "mean coordination number": {"bar": "missed, with an error in a change of 13% (15% among films), against a bar of 10% and 69% for predicting no change", "least_change_taken_as_resolved": "17%"}}}, "atoms_in_the_cell": {"Hf": 17, "O": 69, "Ta": 14}, "density_g_per_cm3": 8.526, "youngs_modulus_gpa": 92.488, "mean_coordination": 5.968, "mean_bond_length_angstrom": 2.038, "formation_energy_ev_per_atom": -3.384, "static_dielectric_constant": 20.538, "refractive_index": 2.093, "tauc_gap_ev": 5.061, "bulk_modulus_gpa": 82.237, "shear_modulus_gpa": 35.232, "electronic_dielectric_constant": 4.229, "hse06_gap_between_levels_at_gamma_ev": 4.907, "failures": [], "structure_from_the_learned_potential": {"cubic_cell_side_angstrom": 11.03, "positions_angstrom": {"Hf": [[3.558, 10.56, 9.574], [1.736, 4.456, 8.557], [5.821, 7.118, 9.772], [7.919, 10.305, 3.957], [0.364, 10.25, 9.276], [0.849, 7.119, 0.184], [0.676, 2.174, 10.748], [8.855, 0.228, 7.2], [3.669, 2.632, 0.466], [7.129, 6.743, 2.723], [2.892, 7.603, 7.938], [9.653, 2.665, 4.729], [1.685, 4.611, 5.011], [6.987, 2.188, 2.745], [5.597, 9.717, 1.609], [1.16, 7.426, 3.369], [5.776, 9.181, 7.026]], "O": [[10.092, 6.388, 10.577], [5.55, 5.405, 2.844], [3.805, 4.428, 1.406], [7.166, 10.189, 8.118], [0.69, 9.085, 10.892], [0.504, 5.789, 1.847], [10.548, 8.34, 8.659], [4.431, 1.434, 10.08], [2.063, 1.833, 1.354], [7.29, 3.001, 0.847], [8.121, 1.3, 4.444], [1.902, 6.411, 9.522], [2.652, 0.253, 4.838], [6.475, 8.692, 11.018], [5.953, 3.146, 4.146], [0.65, 6.214, 4.792], [0.002, 8.756, 4.518], [3.572, 3.491, 8.05], [9.526, 10.581, 2.831], [4.785, 0.077, 7.945], [9.373, 7.152, 6.704], [6.115, 3.103, 9.299], [11.017, 3.978, 3.769], [7.722, 6.298, 4.509], [9.071, 4.274, 5.959], [8.663, 5.791, 1.899], [10.794, 0.426, 0.129], [2.769, 8.411, 4.032], [4.639, 6.211, 8.285], [10.876, 10.374, 7.134], [6.645, 7.396, 6.854], [10.452, 3.402, 0.761], [5.797, 9.939, 5.146], [2.937, 5.666, 3.405], [5.198, 7.778, 2.282], [4.718, 8.662, 8.845], [7.901, 7.836, 9.205], [6.996, 5.61, 10.505], [7.297, 1.583, 7.503], [4.165, 10.072, 0.305], [0.752, 3.772, 6.57], [1.282, 7.939, 6.769], [1.258, 10.616, 2.392], [9.065, 9.48, 0.376], [7.414, 8.706, 2.848], [8.688, 9.827, 5.793], [9.803, 1.972, 6.732], [1.803, 0.647, 9.64], [6.783, 0.204, 2.405], [3.886, 4.292, 5.28], [8.95, 3.086, 9.31], [4.472, 6.554, 0.008], [8.701, 3.343, 3.053], [2.225, 3.573, 10.384], [0.182, 1.459, 4.114], [2.62, 5.668, 6.927], [8.389, 5.245, 8.184], [4.878, 2.325, 2.121], [6.884, 0.281, 10.365], [2.403, 7.456, 1.5], [0.333, 2.93, 8.881], [2.608, 2.913, 3.715], [6.293, 4.709, 6.606], [3.887, 8.709, 6.401], [9.351, 10.774, 9.107], [2.173, 9.304, 8.775], [10.86, 5.367, 8.238], [10.885, 8.158, 1.95], [4.301, 10.361, 2.978]], "Ta": [[4.44, 4.74, 7.051], [3.938, 6.393, 1.813], [3.794, 9.782, 4.654], [7.756, 5.932, 6.323], [10.688, 8.618, 6.305], [9.552, 6.798, 8.855], [1.784, 1.144, 3.359], [6.097, 1.135, 8.843], [10.107, 4.573, 2.153], [7.491, 3.841, 10.263], [10.682, 10.007, 1.503], [9.897, 3.729, 7.713], [7.91, 9.672, 10.028], [4.398, 3.857, 3.366]]}}, "structure_relaxed_by_dft": {"cubic_cell_side_angstrom": 10.912, "positions_angstrom": {"Hf": [[3.501, 10.47, 9.413], [1.734, 4.506, 8.465], [5.654, 7.097, 9.81], [8.255, 9.902, 3.933], [0.277, 10.198, 8.943], [0.743, 7.119, 0.144], [0.906, 2.131, 10.619], [8.571, 0.237, 6.948], [3.851, 2.801, 0.395], [7.084, 6.55, 2.551], [2.894, 7.59, 7.831], [10.024, 2.413, 4.869], [1.576, 4.942, 5.061], [7.199, 2.006, 2.598], [5.38, 9.678, 1.72], [0.898, 7.481, 3.266], [5.996, 8.92, 6.751]], "O": [[9.835, 6.421, 10.471], [5.412, 5.452, 2.968], [3.644, 4.422, 1.714], [6.872, 10.265, 8.043], [0.528, 9.038, 10.573], [0.388, 5.812, 1.866], [10.337, 8.19, 8.359], [4.317, 1.43, 9.945], [2.357, 1.773, 1.214], [7.612, 3.002, 0.873], [8.568, 0.866, 4.904], [1.846, 6.438, 9.399], [2.672, 0.183, 5.072], [6.324, 8.636, 0.131], [6.206, 2.913, 4.089], [0.287, 6.452, 4.891], [10.177, 8.816, 4.369], [3.521, 3.463, 7.812], [9.419, 10.855, 2.571], [4.595, 0.231, 7.777], [9.135, 6.856, 6.628], [5.975, 3.165, 9.466], [0.214, 3.974, 3.837], [7.679, 5.954, 4.325], [9.013, 4.066, 5.963], [8.579, 5.451, 1.886], [10.624, 0.528, 10.82], [2.403, 8.564, 3.966], [4.558, 6.09, 8.313], [10.544, 10.154, 6.841], [6.441, 7.005, 6.557], [10.589, 3.306, 0.818], [5.693, 9.755, 4.943], [2.492, 5.988, 3.504], [4.943, 7.861, 2.533], [4.675, 8.606, 8.715], [7.608, 7.848, 8.975], [6.919, 5.679, 10.615], [7.218, 1.757, 7.445], [4.064, 9.99, 0.317], [0.731, 3.772, 6.486], [1.327, 8.015, 6.554], [1.271, 10.502, 2.159], [8.851, 9.458, 0.354], [7.517, 8.414, 2.838], [8.066, 9.373, 5.97], [9.911, 1.848, 6.896], [1.753, 0.662, 9.36], [6.784, 0.051, 2.593], [3.844, 4.437, 5.089], [8.892, 2.96, 9.33], [4.367, 6.49, 0.219], [8.934, 2.958, 3.2], [2.38, 3.686, 10.241], [0.594, 1.389, 4.024], [2.551, 5.719, 6.831], [8.162, 5.067, 8.237], [5.274, 2.468, 1.847], [6.722, 0.392, 10.297], [2.258, 7.494, 1.455], [0.427, 2.994, 8.866], [3.105, 2.541, 3.6], [6.222, 4.352, 6.527], [3.991, 8.441, 6.263], [9.14, 10.583, 8.903], [2.11, 9.243, 8.586], [10.669, 5.328, 8.206], [10.629, 8.202, 1.803], [3.949, 10.586, 2.961]], "Ta": [[4.432, 4.748, 6.923], [3.735, 6.408, 2.007], [3.719, 9.625, 4.699], [7.675, 5.585, 6.121], [10.48, 8.305, 6.193], [9.255, 6.71, 8.745], [2.203, 0.884, 3.236], [5.944, 1.195, 8.694], [10.094, 4.37, 2.222], [7.492, 3.914, 10.191], [10.529, 10.075, 1.296], [9.788, 3.611, 7.752], [7.686, 9.674, 9.91], [4.636, 3.667, 3.401]]}}, "run_times": ["melt and quench on the learned potential PET-MAD-S 1.6, 5 runs (100 to 103 atoms): 4,018 to 9,391 s each on 4 vCPUs (AMD EPYC, Intel Xeon).", "r²SCAN+rVV10 relaxation in VASP, 6 runs (100 to 103 atoms): 457 to 1,169 s each on 16 vCPUs (AMD EPYC, Intel Xeon).", "r²SCAN response to a field in VASP, 4 runs (100 to 103 atoms): 1,291 to 4,240 s each on 16 vCPUs (AMD EPYC, Intel Xeon).", "r²SCAN+rVV10 force constants in VASP, 4 runs (100 to 103 atoms): 570 to 1,103 s each on 16 vCPUs (AMD EPYC, Intel Xeon).", "r²SCAN+rVV10 elastic constants in VASP, 6 runs (100 to 103 atoms): 937 to 2,119 s each on 16 vCPUs (AMD EPYC, Intel Xeon).", "HSE06 levels in VASP, 4 runs (100 to 103 atoms): 231 to 431 s each on 16 vCPUs (AMD EPYC, Intel Xeon).", "r²SCAN optical spectrum in VASP, 4 runs (100 to 103 atoms): 544 to 1,282 s each on 16 vCPUs (AMD EPYC, Intel Xeon).", "melt and quench on the learned potential PET-MAD-S 1.6 (with VASP's single points, to correct its pressure) (103 atoms): 4,608 s on 4 vCPUs (Intel Xeon)."]}